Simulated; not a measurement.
{"step": "Ti(HF)(NH)F2* → Ti(NH)F2* + HF*", "face": "TiN(100)", "about": "Part of a network of reactions for the thermal atomic layer deposition of TiN on itself. The slab was cut from the crystal at rev-vdW-DF2's lattice (a = 4.230 Å), and is 6.4 Å thick, with its lowest 50% of atoms held and N and Ti outermost. In rev-vdW-DF2 it had the lowest surface energy of 6 endings with the film's own formula, of 6 low-index faces that aren't polar, each in its smallest cell. In rev-vdW-DF2's tests of this slab with Cl, CO and an adatom, a finer k-mesh than the energies' moved an energy of adsorption by up to 0.03 eV (1.4%), a wider cell (where the site was the same) by 0.010 eV (0.5%), and more held layers by 0.12 eV (6.2%), where the percentages are of those energies' mean size. Its low work function can bring the program's warning of density in the vacuum, but 7.5 Å more vacuum moved the energies of NH₃, NH₂ and Br by under 0.001 eV (0.1% of their binding). Vibrations are taken on a rigid slab, so by the reduced mass the stretch of a bond to one of its N, other than H's, can be a quarter or more too low.", "method": "Plane-wave PAW DFT in our DFT code. rev-vdW-DF2 made the structures and vibrations, from starts that learned potentials proposed, and r²SCAN+rVV10, optB88-vdW and RPBE are single points on those structures. optB88-vdW is close kin to rev-vdW-DF2, so their agreement shows little, and RPBE has no dispersion, so it binds large fragments too weakly. A star marks what is adsorbed. Each fragment is alone in its cell on a clean face, where a film that grows is crowded and rough. Energies are electronic, with no zero-point energy unless they say so. The slab is Ti48N48, with its lowest 48 atoms held, in a cell of 1.07 nm² by 25 Å, with a dipole correction. Its k-mesh is 2×2 shifted for structures and 3×3 for energies, which are extrapolated from a Gaussian smearing of 0.2 eV. Each energy had a search for lower electronic states. rev-vdW-DF2's also tested for a magnet, and the other methods have spin only where it found one. Wavenumbers are with the slab held still, so by the reduced mass the stretch of a bond to one of its atoms is too low, by up to about half where that atom is much the lighter. Reactants and products are each at their lowest found, and apart, from runs that aren't among those timed here. Atoms count as bonded within 1.22 times the sum of their covalent radii plus 0.1 Å, and hollows of different stacking aren't told apart.", "search": "The learned potential PET-MAD began 18 scans and 40 guesses with the bonds half made, and refined the lowest, which it also tried at 24 other places. Another learned potential climbed from 32 copies of the lowest tops. DFT tried 1 of the lowest paths, and a lower one may exist. Moves between sites and conformers are taken to be faster than the step. One calculator jumped between all these structures, which is the likely cause of any warning on its trajectory's energy.", "known_errors": ["Against 15 barriers of small molecules on Ru, Rh, Ir and NiAl, derived from measurements (three are those of functionals that match molecular beams, one of them RPBE), the mean absolute error was 0.41 eV (46% of the mean size) in rev-vdW-DF2, 0.50 (55%) in r²SCAN+rVV10, 0.35 (39%) in optB88-vdW and 0.16 (18%) in RPBE. On average rev-vdW-DF2 put the 7 from the gas 0.56 eV (77%) too low, the 5 splittings on the surface 0.29 eV (31%) too low and the 3 recombinations 0.28 eV (22%) too high. In rev-vdW-DF2, 29 differences between them of over 0.2 eV (0.87 on average) were 58% off, and 86% had the right sign. So rev-vdW-DF2 missed our pass mark (0.2 eV and 25%, with differences under 50% off and 85% right in sign). RPBE met it. Trends between faces are barely tested. No measured case had a halogen, a precursor or a large ligand, or was on Mo or a silicide.", "In all 26 whole reactions that were checked against tabulated enthalpies (of metal halides, carbonyls and RuO₄), all four methods put the way from the gaseous precursor to the film too far uphill, by a mean 1.6 to 1.9 eV a molecule (47% to 57% of the mean size). Their spread doesn't show this error, and how it's shared among the steps is unknown.", "A random 162 steps were searched again on PET-MAD alone, about three times as hard and from another seed. In rev-vdW-DF2 its top was over 0.1 eV lower (about 14% of a typical barrier) in 24, and that much higher in 11. Only 10 of the lower ones were converged saddles that lead to the products, and those were at most 0.5 eV lower.", "As a test of the program alone, VASP made r²SCAN+rVV10 single points on the same structures for 1099 steps of smaller fragments without spin. Its barriers differed from our DFT code's by a mean 0.004 eV (0.6% of their mean size), and by at most 0.03."], "outcome": "On the lowest proposed path DFT found no saddle, and its start relaxed straight to the products. The top is no stationary point: DFT relaxed it with its reacting coordinates held where PET-MAD's path was highest, and with springs on any other bond within the adsorbate that was about to part.", "top_above_the_reactants_eV": {"rev-vdW-DF2": 0.11, "r²SCAN+rVV10": 0.21, "optB88-vdW": 0.12, "RPBE": -0.19, "range": "0.40 eV, 254% of their mean size (0.10 eV without RPBE)"}, "rates": {"about": "By transition-state theory, at kT/h over the highest in free energy of the top and the two sides, with no tunnelling, diffusion or count of equivalent paths. Where two fragments meet, a constant is per site, and is to be multiplied by both coverages. The adsorbate's atoms vibrate harmonically on a rigid slab, with imaginary modes and those under 50 cm⁻¹ raised to that, which understates the entropy of what is loosely bound.", "°C": [200, 300, 400], "forward": {"rev-vdW-DF2_zero_point_change_to_the_top_eV": 0.01, "rev-vdW-DF2_prefactor_over_the_top_at_300_°C_per_s": "1.0e+13", "log10_rate_constant_per_s": {"rev-vdW-DF2": [11.7, 12.0, 12.1], "r²SCAN+rVV10": [10.6, 11.1, 11.4], "optB88-vdW": [11.6, 11.9, 12.1], "RPBE": [13.0, 13.1, 13.1], "range": [2.4, 2.0, 1.7], "range_without_RPBE": [1.1, 0.9, 0.7]}}}, "in_rev-vdW-DF2": {"apart": {"Ti(HF)(NH)F2*": "Ti to 1 N and 4 Ti; F to 1 Ti (×3); N to 1 Ti", "Ti(NH)F2*": "Ti to 1 N and 4 Ti; F to 1 Ti; N to 1 Ti"}, "along_the_path": {"top": {"eV_against_the_top_on_the_structures_mesh": 0.0, "parting_Ti1–F2_Å": 3.58, "bonded": "Ti to 1 N and 4 Ti; F to 1 Ti; N to 1 Ti"}, "after": {"eV_against_the_top_on_the_structures_mesh": -0.12, "parting_Ti1–F2_Å": 2.94, "bonded": "Ti to 1 N and 4 Ti; F to 1 Ti (×2); N to 1 Ti"}}, "at_the_top": {"bonds_to_the_slab_Å": {"Ti1–N(s)": [1.97], "Ti1–Ti(s)": [2.83, 2.92, 3.28, 3.31], "F5–Ti(s)": [2.16], "N6–Ti(s)": [2.08]}, "own_bonds_Å": {"F2–H3": 0.97, "Ti1–F4": 1.89, "Ti1–F5": 1.91, "Ti1–N6": 1.8, "N6–H7": 1.02}, "bader_charge_e": -0.52, "bader_charges_e": {"Ti1": 1.93, "F2": -0.78, "H3": 0.72, "F4": -0.73, "F5": -0.73, "N6": -1.29, "H7": 0.37}, "work_function_eV": {"clean": 3.17, "with_it": 3.75}, "d_band_centre_of_the_bonded_atoms_when_clean_eV": 0.79, "largest_move_of_a_slab_atom_Å": 0.2, "wavenumbers_cm-1": "61i 63 90 101 114 141 172 223 245 279 319 343 396 522 547 574 771 783 864 3154 3436", "structure_Å": "Ti1 0.00 0.00 2.07; F2 1.63 -3.16 2.48; H3 1.60 -2.28 2.88; F4 1.25 -0.84 3.21; F5 -1.79 -0.66 2.10; N6 -0.09 1.79 2.10; H7 -0.06 2.57 2.77; Ti(s) -0.16 1.95 0.03; Ti(s) 2.41 0.23 -0.14; Ti(s) -1.90 -0.66 -0.06; Ti(s) 0.71 -2.38 -0.12; N(s) 0.26 -0.22 0.13"}}, "notes": ["HF* has no energy, as it relaxed to F* + H*.", "In RPBE the top lies below the reactants or the products, so the barrier is only the rise to the higher of those."], "doubts": ["Some of these results are doubtful; see the notes after them."], "notes_on_the_results": {"doubts": ["No minimum was found for HF on this face, so the barrier leaves out the products. With HF as a gas they lie 0.67 eV above the reactants in rev-vdW-DF2, and 0.56 eV above this top, so freeing it takes at least that much more."]}, "run_times": ["a search for a fragment's poses with the learned potential PET-MAD (103 atoms): 792 s on 16 vCPUs (AMD EPYC).", "a search for a step's saddles with the learned potential PET-MAD (103 atoms): 1,357 s on 16 vCPUs (AMD EPYC).", "rev-vdW-DF2 search for a saddle and its ends in our DFT code, with the learned potential PET-MAD choosing the steps, 2 runs (103 atoms): 545 to 1,003 s each on 16 vCPUs (Intel Xeon).", "rev-vdW-DF2 relaxation of a slab in our DFT code (96 atoms): 72 s on 16 vCPUs (Intel Xeon).", "rev-vdW-DF2 single point on a slab in our DFT code, with a search for lower electronic states, 3 runs (96 to 103 atoms): 53 to 694 s each on 16 vCPUs (AMD EPYC, Intel Xeon).", "r²SCAN+rVV10 single point on a slab in our DFT code, with a search for lower electronic states, 2 runs (96 to 103 atoms): 141 to 184 s each on 16 vCPUs (AMD EPYC).", "optB88-vdW single point on a slab in our DFT code, with a search for lower electronic states, 2 runs (96 to 103 atoms): 53 to 104 s each on 16 vCPUs (AMD EPYC, Intel Xeon).", "RPBE single point on a slab in our DFT code, with a search for lower electronic states, 2 runs (96 to 103 atoms): 74 to 125 s each on 16 vCPUs (AMD EPYC, Intel Xeon).", "searches for saddles and their ends with a learned potential, and not DFT (103 atoms): 34 s on one shared H100.", "rev-vdW-DF2 force constants of an adsorbate by finite differences in our DFT code, 2 runs (103 atoms): 472 to 973 s each on 16 vCPUs (Intel Xeon)."]}